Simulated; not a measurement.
{"formula": "Sn3N4", "space_group": "Fd-3m", "property": "point defect", "of": {"defect": "C on N's site"}, "method": {"name": "HSE06 supercell at one k-point, with the atoms held where r²SCAN left them after a search in PBEsol, and corrected for its size", "program": "VASP 6.6.1, with our DFT code for the band gap and the permittivities, and pydefect 0.10.1 for the correction"}, "notes": ["Each charge's spin was chosen at a k-point that splits degenerate levels, and in PBEsol unless another came close there, so a higher one may be the true one. Only the nearest neighbours are listed, so longer bonds may be left out."], "caution": "Some of these results are doubtful; see the notes after them.", "values": {"host_band_gap_eV": 1.64, "stable_charges": [3, 1, 0, -1], "transition_levels": [{"charges": "+3/+1", "above_valence_band_eV": 0.53, "below_conduction_band_eV": 1.11}, {"charges": "+1/0", "above_valence_band_eV": 0.73, "below_conduction_band_eV": 0.91}, {"charges": "0/-1", "above_valence_band_eV": 1.06, "below_conduction_band_eV": 0.57}]}, "structure": {"origin_choice": 2, "cell": {"a": 9.037}, "sites": [["Sn", "8a", 0.125, 0.125, 0.125], ["Sn", "16d", 0.5, 0.5, 0.5], ["N", "32e", 0.259, 0.259, 0.259]], "relaxed_in": "r²SCAN", "starting_structure": "a calculated one from the Materials Project"}, "ground_state": {"method": "r²SCAN", "program": "our DFT code", "energy_above_hull_meV_per_atom": 89, "magnetic_order": "none"}, "notes_on_the_results": {"notes": ["Charges from +3 to −1 were calculated, in a supercell of 84 atoms whose images lie 11.1 Å apart. There, at one mean-value k-point, away from Γ, VASP relaxed 16 defect structures with PBEsol, and then, with r²SCAN, the best at each charge that the defect held. A relaxation stops, often at its first step in the second functional, once it is predicted to gain under 4 meV more in the first or 8 meV in the second, and that gain is counted. One that runs out of steps may have up to 50 meV left. The size correction (after Kumagai and Oba) uses a static permittivity of 15.4.", "VASP then ran HSE06 on five of the defect's structures and on the perfect cell, with the atoms held. Those are the states that were stable in r²SCAN or might become so, and the hybrid hasn't tested any other charge. The valence-band top is the perfect cell's highest level, moved by r²SCAN's step from its k-point to the true top, and the gap of 1.6 eV is HSE06's by our DFT code. These values leave out spin–orbit coupling, which hardly changes the ground state's gap.", "As the Fermi level rises through the gap, the defect's charge goes from +3 to +1, then 0, then −1. (+3/+1) lies 0.53 eV above the valence-band top and 1.11 eV below the conduction-band bottom. It takes more than one electron at once (negative U), and there the charge +2 lies 0.71 eV higher. (+1/0) lies 0.73 eV above the valence-band top and 0.91 eV below the conduction-band bottom. (0/−1) lies 1.06 eV above the valence-band top and 0.57 eV below the conduction-band bottom.", "Counting from the valence-band top, the study from r²SCAN's energies, in the same gap, has (+3/+1) at 0.38 eV; (+1/0) at 0.91 eV; (0/−1) at 1.26 eV.", "At a charge of −1, it has 4 Sn at 2.09 to 2.15 Å, where N had 4 Sn at 2.10 to 2.18 Å. At a charge of 0, with one unpaired electron and 42% of the atoms' spin on one C, it has 4 Sn at 2.12 to 2.24 Å, where N had 4 Sn at 2.10 to 2.18 Å. At a charge of +1, with two unpaired electrons and 46% of the atoms' spin on one C, it has 4 Sn at 2.15 to 2.29 Å, where N had 4 Sn at 2.10 to 2.18 Å. At a charge of +3, it has 1 N at 1.18 Å and 1 Sn at 2.12 Å, where N had 4 Sn at 2.10 to 2.18 Å (of which 3 Sn are now 2.79 to 3.03 Å away), and lies 0.8 Å off the site, and one N atom has moved 2.6 Å towards the defect's site.", "At a charge of +3, HSE06 leaves a force of 2.0 eV/Å, net of any in the perfect cell, on an atom, so that state might gain up to some tenths of an eV by relaxing.", "The remaining notes are on the crystal's structure and ground state.", "At its size, the gap in r²SCAN is typically 20 to 40% too narrow, by our tests, and can be under half the real one."], "on_the_method": {"known_error": "Only two deep acceptors' levels were checked, which were 0.06 and 0.13 eV deeper than measured."}}, "run_times": {"this_property": ["Our DFT code, HSE06 single point with band energies (14 atoms, 5×5×5 k-mesh, bands at 1 k-point): 50 s on 16 vCPUs (AMD EPYC).", "Our DFT code, r²SCAN single point with band energies (14 atoms, 5×5×5 k-mesh, bands at 4 k-points): 6 s on 4 vCPUs (AMD EPYC).", "Our DFT code, r²SCAN DFPT Γ-point phonons, permittivity and Born charges with their ground state (14 atoms, 5×5×5 k-mesh, 7×7×7 k-mesh for the density and further k-points of its own for the field's response): 85 s on 4 vCPUs (AMD EPYC 9R45).", "pydefect, finite-size charge corrections, 28 runs: 2 to 5 s each on 4 vCPUs, summing to 77 s.", "Its runs, timed or not, include those on the perfect crystal, and the semilocal search for the defect's structures."]}}